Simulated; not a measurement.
{"formula": "AmPO4", "space_group": "P2_1/c", "property": "magnetic ground state among collinear orders", "method": {"name": "r²SCAN", "program": "dft", "known_error": "On compounds of Ce, Yb and the actinides in our tests, it told rightly whether a magnet has a net moment or is an antiferromagnet in 29 of 41, and gave moments to 30 of 43 that have no magnetic order."}, "notes": ["The moments are spins alone, and a site's is that within a sphere whose radius is about 0.4 of its atom's shortest bond.", "The values with spin–orbit coupling rest on a further run, with no atom moved and the spins started along c. All the others leave it out.", "Nearly all the compounds of Am from which the hull is built are copies of like elements' compounds, so a missing competing phase is likelier than usual.", "A partly filled 5f shell has several states in r²SCAN, and a calculation can end in one that is up to 0.1 eV per atom above the lowest, with another gap and another ranking of the magnetic orders. In our tests against measurement, r²SCAN bound trivalent americium too weakly, by about 0.8 eV for each Am atom, and tetravalent by 0.4. So it can make americium divalent where it really isn't.", "The moments on americium are the spins alone, without the orbital moment. In trivalent americium, the usual kind, the orbital moment cancels the spin, so americium may really have no moment.", "r²SCAN puts the filled 5f levels of americium too high and the empty ones too low, so the real gap may be much wider than r²SCAN's, as it was by 1.5 to 2 eV in our tests of three dioxides.", "With spin–orbit coupling a gap in r²SCAN is usually too narrow, so it needn't be nearer the real one than the gap without."], "caution": "Some of these results are doubtful; see the notes after them.", "values": {"magnetic_order": "ferromagnetic", "kind_of_order_is_decided_in_this_method": false, "net_moment_μB_per_formula_unit": 6.0, "magnetisation_T": 0.95, "site_moments_μB": {"Am": 5.54}, "with_spin_orbit": {"sizes_of_spin_moments_μB": {"Am": 5.36}, "net_spin_moment_μB_per_formula_unit": 5.84}, "without_it_on_the_same_k_points": {"sizes_of_spin_moments_μB": {"Am": 5.54}, "net_spin_moment_μB_per_formula_unit": 6.0}, "list_of_orders": [{"order": "parallel spins", "energy_meV_per_magnetic_atom": 0}, {"order": "spins opposed in all of the Am–Am pairs at 4.07 Å, none at 4.15 Å and all at 5.30 Å", "energy_meV_per_magnetic_atom": 0.8}, {"order": "spins opposed in all of the Am–Am pairs at 4.07 Å, all at 4.15 Å and none at 5.30 Å", "energy_meV_per_magnetic_atom": 1.0}, {"order": "spins opposed in none of the Am–Am pairs at 4.07 Å, all at 4.15 Å and all at 5.30 Å", "energy_meV_per_magnetic_atom": 2.1}]}, "structure": {"cell": {"a": 6.418, "b": 6.992, "c": 8.148, "beta": 126.73}, "sites": [["Am", "4e", 0.1814, 0.1616, 0.2775], ["P", "4e", 0.3109, 0.6644, 0.197], ["O", "4e", 0.1204, 0.6643, 0.6177], ["O", "4e", 0.1937, 0.5088, 0.2525], ["O", "4e", 0.3362, 0.6053, 0.0277], ["O", "4e", 0.409, 0.2158, 0.1231]], "relaxed_in": "r²SCAN", "starting_structure": "a guess, made by putting other elements into another crystal's structure, with its cell estimated from like compounds, by learned potentials and a fit to DFT's volumes"}, "ground_state": {"method": "r²SCAN", "program": "dft", "energy_above_hull_meV_per_atom": 0}, "notes_on_the_results": {"notes": ["By their coarse meshes of k-points, the list's energies can be several meV off.", "The magnetic order is undecided, since the lowest states are too close to rank with confidence. The values are for one of them.", "This is the lowest state found from 13 collinear starts. The list's distances and energies, per Am, are from rougher runs with fewer k-points, on the structure relaxed from parallel spins. In the rougher runs, an opposed order at +2.1 meV per Am has a gap in r²SCAN that is 0.12 eV wider than parallel spins'. The list leaves out further states, from +2.1 up."]}}